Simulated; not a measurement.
{"material": "amorphous SiO₂/largely crystalline HfO₂ with an oxide layer of Ra", "family": "dipole layers between amorphous silica and largely crystalline hafnia", "design": {"dopant": "Ra", "codopant": null, "share": 50}, "added_cations_1e14_per_cm2": {"Ra": 7.26}, "method": "Learned potentials made this structure. NEP89 quenched the two films, and PET-MAD relaxed them, and then, with every mass set to 25 u, melted the middle of the stack at 5000 K, held it at 3200 K for 4.5 ps, cooled it to 1400 K in 9 ps and then to 100 K, and relaxed it. r²SCAN at 500 eV (PAW, Γ point, dipole correction) then relaxed it for up to 12 steps, towards 0.12 eV/Å. Atoms tagged 0 stayed where the potentials put them, and those tagged 2 moved as one body. The undoped stacks' and crystalline oxides' values were calculated beforehand in the DFT code, with the same PAW files. A threshold shift is the vacuum step of a blank, which is the same stack with a layer of HfO₂, less this stack's.", "check_against_measurements": "This method missed its check: for six elements, differences between mean shifts were 0.32 V off, where 0.25 was allowed and predicting no change gives 0.44. That supports a large change's direction, and not its size. The other quantities are unchecked. No measured shift was compared for Ra.", "limits": "There is no silicon channel, gate metal or fixed charge, and the layer was put at the interface by hand. The potentials have no explicit long-range electrostatics. PET-MAD's energies favour large dipoles more than r²SCAN's do, so it probably exaggerates differences between layers. The slab's free faces can set its gap. The melt's height is fixed by an assumed volume for each oxide, which the added thickness mostly repeats.", "note": "This is one small glass. Its step scatters from glass to glass by 0.6 to 1.2 V, depending on the layer, so only the mean of many is a prediction. A state's shares are as the DFT code divides it among the atoms, and another division would give other shares.", "zero_of_the_shifts": "The blank only adds HfO₂ to HfO₂, which should shift nothing, yet its vacuum step lies 0.26 ± 0.05 V from that of the stack with no layer, for an unknown cause. So the zero of these shifts is unsure by about that much, and those from the blank were mostly more negative than the measured ones.", "threshold_shift_of_all_cells_V": {"mean": -1.057, "standard_error": 0.083, "cells": 127, "mean_from_the_stack_with_no_layer": -0.793}, "r2SCAN": {"vacuum_step_hafnia_less_silica_eV": 0.632, "slab_gap_eV": 2.828, "highest_filled_state_shares": {"O": 0.9, "Si": 0.0, "Hf": 0.03, "Ra": 0.07}, "lowest_empty_state_shares": {"O": 0.5, "Si": 0.04, "Hf": 0.01, "Ra": 0.45}, "threshold_shift_V": -1.997, "largest_force_left_eV_per_angstrom": 0.05, "dopants": {"Ra": {"effective_coordination_number": 5.47, "oxygen_bond_angstrom": 2.769, "share_of_its_oxygens_on_Si": 0.45, "share_of_its_oxygens_on_Hf": 0.55}}, "Si_O_Si_bridges": 45, "oxygens_on_one_Si": 6, "O_O_bonds": 0}, "structure_from_the_learned_potentials": {"cell_angstrom": [10.5, 10.5, 30.0], "elements": "O O O O O Si Si O Si Si Si Si O O O O O O Si O O O Si O Si Si O Si Si O O O O O O Si O O O O Si O O O O Si Si Si O O O Si Si Si O O O O O O O Si O O O Si O O Si Si O O Hf O O O Hf Hf O O O O Hf O O Hf O O Hf O Hf O O O Hf O O O O O Hf Hf O O O O O O O Hf O O O O O O O Hf Hf Hf Hf O O O O O Hf O O Hf Hf O O Hf Hf O O Hf Hf O Hf Hf O O Ra Ra Ra Ra Ra Ra O O O O Ra Ra O O O O", "tags": "0001110111010010110000111011001110100011000101001010110000100111100011111221121121211121112222111222211222222112111211222111222222121121121112211111111111111111", "positions_angstrom": [[0.65, 7.372, 8.555], [7.923, 1.244, 8.784], [8.606, 9.774, 5.771], [2.537, 2.743, 12.991], [3.176, 9.291, 10.204], [8.792, 6.893, 11.406], [7.054, 9.508, 6.213], [5.755, 8.596, 14.634], [8.17, 2.842, 9.129], [6.334, 6.538, 9.726], [3.577, 5.791, 7.146], [3.976, 8.036, 10.906], [9.646, 9.429, 8.078], [1.666, 3.479, 5.219], [9.087, 8.013, 10.234], [0.365, 2.667, 7.317], [0.34, 3.568, 12.292], [3.266, 6.542, 10.91], [6.63, 6.561, 6.949], [2.725, 1.775, 6.84], [2.504, 6.864, 6.546], [7.392, 6.573, 8.393], [3.052, 2.394, 11.507], [2.087, 1.151, 11.064], [6.875, 3.354, 11.704], [6.426, 0.661, 8.521], [5.721, 0.398, 9.933], [9.635, 4.077, 11.4], [10.016, 9.482, 6.51], [9.395, 3.806, 5.446], [9.49, 3.114, 10.072], [9.812, 5.652, 11.09], [5.396, 7.855, 10.092], [0.58, 0.2, 6.327], [7.042, 1.705, 11.935], [1.262, 1.297, 7.33], [8.175, 3.65, 7.759], [7.003, 2.709, 5.52], [6.94, 3.375, 10.064], [5.243, 5.319, 9.744], [0.353, 3.848, 6.17], [1.536, 0.612, 8.758], [5.041, 6.431, 7.237], [4.456, 1.655, 11.736], [3.737, 4.37, 6.4], [4.897, 9.425, 13.569], [5.783, 1.675, 5.829], [3.136, 2.977, 5.835], [7.29, 6.333, 11.02], [4.432, 2.27, 5.102], [5.973, 10.039, 12.441], [7.929, 3.869, 6.172], [3.633, 5.212, 9.998], [1.948, 10.359, 10.1], [6.676, 9.743, 7.786], [6.801, 7.912, 6.044], [5.627, 1.62, 7.463], [6.175, 0.134, 5.387], [8.801, 7.602, 12.818], [0.434, 5.36, 6.787], [0.163, 8.031, 6.094], [10.263, 8.52, 9.26], [0.621, 9.424, 10.367], [5.638, 3.918, 12.475], [4.122, 8.361, 12.502], [0.928, 6.899, 7.0], [2.892, 5.455, 8.577], [7.207, 5.324, 6.062], [5.765, 0.801, 11.482], [0.949, 2.704, 13.542], [3.182, 3.751, 10.604], [0.28, 1.244, 13.64], [10.456, 2.463, 19.416], [1.612, 0.053, 22.885], [10.357, 8.158, 24.896], [6.873, 6.499, 21.267], [6.823, 7.772, 19.55], [3.36, 1.47, 23.369], [4.005, 0.026, 14.28], [5.035, 1.233, 19.024], [6.861, 0.1, 24.84], [10.412, 1.277, 21.245], [10.358, 6.718, 23.372], [3.056, 1.765, 16.985], [6.714, 5.238, 16.25], [8.586, 5.232, 20.824], [5.108, 7.833, 23.082], [1.539, 6.309, 19.333], [1.48, 10.461, 20.78], [3.998, 5.366, 15.541], [5.109, 9.306, 24.47], [8.62, 5.304, 22.886], [3.359, 0.1, 24.842], [8.606, 7.83, 23.084], [3.39, 2.455, 18.854], [3.345, 0.889, 21.163], [1.521, 1.149, 19.128], [6.855, 8.159, 24.898], [5.108, 2.584, 23.078], [6.86, 5.349, 24.841], [5.109, 4.056, 24.469], [1.677, 4.94, 20.745], [8.855, 1.176, 19.162], [10.362, 5.349, 24.846], [3.359, 5.351, 24.843], [3.36, 8.16, 24.896], [8.62, 0.053, 22.886], [1.611, 5.303, 22.886], [10.361, 0.098, 24.843], [10.31, 7.741, 19.431], [10.212, 3.995, 20.702], [8.609, 2.581, 23.083], [6.855, 9.286, 20.898], [1.879, 8.895, 19.543], [1.673, 3.695, 19.064], [1.608, 7.831, 23.085], [9.893, 3.033, 17.607], [3.308, 7.489, 19.495], [3.357, 6.72, 23.371], [6.856, 6.72, 23.372], [1.609, 9.306, 24.471], [4.747, 8.915, 19.67], [6.276, 7.7, 17.563], [6.897, 1.258, 21.255], [5.114, 0.057, 22.885], [10.361, 2.909, 24.893], [8.609, 9.304, 24.471], [6.857, 2.91, 24.895], [1.612, 2.581, 23.082], [1.611, 4.055, 24.47], [8.575, 10.407, 20.685], [3.361, 2.909, 24.895], [4.547, 3.939, 17.992], [5.2, 4.934, 20.847], [6.858, 1.471, 23.37], [10.303, 6.5, 21.217], [0.007, 7.576, 17.456], [8.612, 4.055, 24.47], [5.274, 0.154, 20.743], [6.952, 4.051, 20.355], [5.045, 5.786, 17.198], [10.36, 1.468, 23.369], [5.11, 5.306, 22.884], [3.34, 6.378, 21.24], [8.352, 7.353, 16.198], [7.206, 2.888, 17.996], [1.394, 5.35, 16.788], [4.292, 2.758, 14.95], [9.143, 10.295, 12.256], [0.61, 1.042, 16.418], [5.164, 6.232, 19.333], [10.287, 9.268, 20.861], [3.485, 7.211, 17.53], [3.561, 3.81, 20.679], [4.467, 9.599, 16.906], [5.76, 6.133, 13.726], [8.538, 6.36, 19.174], [8.526, 8.884, 19.084], [1.064, 3.355, 14.982], [8.283, 3.927, 12.293]]}, "structure_after_r2SCAN": {"cell_angstrom": [10.5, 10.5, 30.0], "elements": "O O O O O Si Si O Si Si Si Si O O O O O O Si O O O Si O Si Si O Si Si O O O O O O Si O O O O Si O O O O Si Si Si O O O Si Si Si O O O O O O O Si O O O Si O O Si Si O O Hf O O O Hf Hf O O O O Hf O O Hf O O Hf O Hf O O O Hf O O O O O Hf Hf O O O O O O O Hf O O O O O O O Hf Hf Hf Hf O O O O O Hf O O Hf Hf O O Hf Hf O O Hf Hf O Hf Hf O O Ra Ra Ra Ra Ra Ra O O O O Ra Ra O O O O", "tags": "0001110111010010110000111011001110100011000101001010110000100111100011111221121121211121112222111222211222222112111211222111222222121121121112211111111111111111", "positions_angstrom": [[0.65, 7.372, 8.555], [7.923, 1.244, 8.784], [8.606, 9.774, 5.771], [2.526, 2.722, 12.985], [3.159, 9.276, 10.264], [8.811, 6.854, 11.388], [7.054, 9.508, 6.213], [6.007, 8.605, 14.595], [8.177, 2.844, 9.148], [6.328, 6.539, 9.735], [3.577, 5.791, 7.146], [4.011, 8.024, 10.945], [9.646, 9.429, 8.078], [1.666, 3.479, 5.219], [9.087, 8.01, 10.238], [0.365, 2.667, 7.317], [0.31, 3.611, 12.387], [3.274, 6.548, 10.9], [6.63, 6.561, 6.949], [2.725, 1.775, 6.84], [2.504, 6.864, 6.546], [7.392, 6.573, 8.393], [3.072, 2.394, 11.525], [2.103, 1.167, 11.044], [6.858, 3.364, 11.686], [6.426, 0.661, 8.521], [5.698, 0.415, 9.909], [9.642, 4.067, 11.428], [10.016, 9.482, 6.51], [9.395, 3.806, 5.446], [9.496, 3.106, 10.083], [9.822, 5.626, 11.023], [5.39, 7.86, 10.045], [0.58, 0.2, 6.327], [7.073, 1.715, 11.879], [1.262, 1.297, 7.33], [8.175, 3.65, 7.759], [7.003, 2.709, 5.52], [6.938, 3.405, 10.036], [5.241, 5.319, 9.712], [0.353, 3.848, 6.17], [1.536, 0.612, 8.758], [5.041, 6.431, 7.237], [4.474, 1.652, 11.731], [3.737, 4.37, 6.4], [5.055, 9.382, 13.575], [5.783, 1.675, 5.829], [3.136, 2.977, 5.835], [7.289, 6.339, 11.014], [4.432, 2.27, 5.102], [6.06, 10.021, 12.379], [7.929, 3.869, 6.172], [3.637, 5.213, 10.014], [1.947, 10.363, 10.123], [6.676, 9.743, 7.786], [6.801, 7.912, 6.044], [5.627, 1.62, 7.463], [6.175, 0.134, 5.387], [8.85, 7.495, 12.827], [0.434, 5.36, 6.787], [0.163, 8.031, 6.094], [10.264, 8.527, 9.28], [0.6, 9.451, 10.369], [5.619, 3.943, 12.433], [4.26, 8.298, 12.523], [0.928, 6.899, 7.0], [2.892, 5.455, 8.577], [7.207, 5.324, 6.062], [5.782, 0.805, 11.474], [0.961, 2.684, 13.588], [3.182, 3.75, 10.596], [0.234, 1.248, 13.638], [10.563, 2.375, 19.509], [1.731, -0.064, 23.017], [10.476, 8.041, 25.027], [6.991, 6.417, 21.394], [6.904, 7.697, 19.68], [3.479, 1.352, 23.501], [4.147, -0.033, 14.279], [5.133, 1.129, 19.124], [6.98, -0.017, 24.972], [10.525, 1.206, 21.378], [10.477, 6.601, 23.504], [3.15, 1.612, 17.078], [6.872, 5.12, 16.396], [8.712, 5.16, 20.936], [5.227, 7.716, 23.214], [1.655, 6.21, 19.474], [1.602, 10.4, 20.904], [4.198, 5.454, 15.576], [5.228, 9.189, 24.602], [8.739, 5.187, 23.018], [3.478, -0.017, 24.973], [8.725, 7.713, 23.216], [3.498, 2.367, 18.885], [3.464, 0.792, 21.321], [1.61, 1.044, 19.222], [6.974, 8.042, 25.03], [5.228, 2.467, 23.21], [6.979, 5.232, 24.973], [5.228, 3.938, 24.601], [1.811, 4.829, 20.858], [8.956, 1.089, 19.276], [10.481, 5.232, 24.977], [3.478, 5.234, 24.975], [3.479, 8.043, 25.028], [8.739, -0.064, 23.018], [1.73, 5.186, 23.018], [10.48, -0.019, 24.975], [10.451, 7.686, 19.582], [10.324, 3.921, 20.792], [8.728, 2.464, 23.215], [6.961, 9.201, 21.04], [2.043, 8.789, 19.788], [1.805, 3.588, 19.192], [1.727, 7.714, 23.217], [10.01, 2.979, 17.722], [3.436, 7.382, 19.612], [3.476, 6.603, 23.502], [6.976, 6.603, 23.504], [1.728, 9.188, 24.603], [4.89, 8.81, 19.788], [6.375, 7.609, 17.682], [6.996, 1.162, 21.384], [5.233, -0.06, 23.017], [10.48, 2.792, 25.025], [8.728, 9.187, 24.603], [6.976, 2.793, 25.026], [1.731, 2.464, 23.213], [1.73, 3.938, 24.602], [8.678, 10.328, 20.797], [3.48, 2.792, 25.027], [4.584, 3.855, 17.971], [5.335, 4.842, 20.978], [6.977, 1.354, 23.502], [10.416, 6.419, 21.366], [0.222, 7.672, 17.626], [8.732, 3.938, 24.602], [5.378, 0.066, 20.858], [7.085, 3.984, 20.458], [5.182, 5.735, 17.275], [10.48, 1.351, 23.501], [5.229, 5.188, 23.016], [3.477, 6.264, 21.374], [8.53, 7.254, 16.463], [7.286, 2.79, 18.099], [1.534, 5.276, 16.948], [4.227, 2.841, 15.067], [9.083, 10.185, 12.423], [0.715, 0.957, 16.483], [5.279, 6.108, 19.445], [10.398, 9.213, 20.974], [3.588, 7.13, 17.662], [3.718, 3.714, 20.765], [4.572, 9.564, 17.0], [6.122, 6.072, 13.861], [8.687, 6.291, 19.287], [8.613, 8.797, 19.236], [1.188, 3.288, 15.038], [8.253, 3.97, 12.274]]}, "run_times": ["melt and quench of 2 cells with the learned potential PET-MAD, 64 runs (160 atoms): 1,939 to 7,159 s each on 4 vCPUs (AMD EPYC, Intel Xeon).", "r²SCAN relaxation, 127 runs (160 atoms): 325 to 2,593 s each on 16 vCPUs (AMD EPYC, Intel Xeon).", "HSE06 single point, 4 runs (160 atoms): 514 to 801 s each on 16 vCPUs (AMD EPYC, Intel Xeon)."]}